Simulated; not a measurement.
{"formula": "Ti2VO3(PO4)", "space_group": "P1", "property": "piezoelectric response", "method": {"name": "r²SCAN+U (U = 1.4 eV on Ti and 1 eV on V), from the Berry phases and stresses of strained cells, the Born charges and the vibrations at Γ, at 0 K, with those charges from Berry phases, and with the electronic permittivity in HSE06, in its magnetic order", "program": "dft", "known_error": "In our tests of r²SCAN on three crystals like wurtzite, d₃₃ was 2 to 20% from the measured one, and a soft crystal's coefficients, or those whose electrons' and atoms' parts largely cancel, can be much further off; none of those tests was on a magnet."}, "notes": ["Perturbation theory here doesn't take r²SCAN with spin, so the electronic permittivity, on which k² and g rest in part, is HSE06's. In our tests HSE06's electronic permittivity was 5% below the measured one in MnO, and 7 to 25% below PBEsol+U's in four oxides.", "The coefficients are the independent ones of one domain, in Voigt's notation, with x along a and y in the plane of a and b. e is for a held strain, and d for a free crystal. Both change sign in the inverted crystal.", "The remaining notes are on the crystal's structure and ground state.", "In our tests on oxides, the gap in r²SCAN with a U missed measured ones by 0.5 eV on average, and was about as often too wide as too narrow.", "r²SCAN+U can choose the wrong magnetic order, or give one to a crystal that really has none.", "With a U, an order of the d orbitals can distort a crystal far more than it really does."], "caution": "The crystal's structure or ground state is in some doubt; see the notes after the results.", "values": {"largest_longitudinal_e_C_per_m2": 1.4, "largest_longitudinal_d_pC_per_N": 8.6, "largest_shear_d_pC_per_N": 12.3, "size_of_hydrostatic_d_pC_per_N": 3.7, "largest_longitudinal_g_mV_m_per_N": 74.9, "largest_thickness_coupling_k2_percent": 7.3, "largest_shear_thickness_coupling_k2_percent": 7.1, "largest_clamped_film_e31f_C_per_m2": 0.99, "largest_harvesting_figure_GPa": 8.9, "e_C_per_m2": {"e11": 0.07, "e12": -0.16, "e13": 0.08, "e14": -0.23, "e15": 0.41, "e16": 0.34, "e21": 0.32, "e22": -0.08, "e23": 0.46, "e24": 0.21, "e25": -0.14, "e26": -0.2, "e31": 0.33, "e32": -0.02, "e33": 0.53, "e34": 0.29, "e35": -0.49, "e36": -0.39}, "d_pC_per_N": {"d11": 1.1, "d12": -2.5, "d13": 1.0, "d14": -0.6, "d15": 6.2, "d16": 5.9, "d21": 3.2, "d22": -3.3, "d23": 2.1, "d24": 3.2, "d25": -2.3, "d26": -1.2, "d31": 2.8, "d32": -2.5, "d33": 2.7, "d34": 1.6, "d35": -8.6, "d36": -4.4}}, "structure": {"cell": {"a": 4.878, "b": 5.327, "c": 5.385, "alpha": 106.62, "beta": 97.4, "gamma": 97.36}, "sites": [["Ti", "1a", 0, 0, 0], ["Ti", "1a", 0.392, 0.568, 0.9552], ["V", "1a", 0.4057, 0.9381, 0.572], ["P", "1a", 0.8146, 0.476, 0.4774], ["O", "1a", 0.0729, 0.675, 0.6699], ["O", "1a", 0.2, 0.8309, 0.1857], ["O", "1a", 0.214, 0.2047, 0.8417], ["O", "1a", 0.6297, 0.6276, 0.3385], ["O", "1a", 0.6302, 0.8616, 0.8862], ["O", "1a", 0.6463, 0.3296, 0.6298], ["O", "1a", 0.9483, 0.289, 0.2767]], "relaxed_in": "r²SCAN+U (U = 1.4 eV on Ti and 1 eV on V)", "starting_structure": "a calculated one from the Open Quantum Materials Database"}, "ground_state": {"method": "r²SCAN+U", "program": "dft", "energy_above_hull_meV_per_atom": 57, "magnetic_order": "antiferromagnetic"}, "notes_on_the_results": {"notes": ["Elastic constants, with the atoms free and no field: C₁₁ = 176, C₁₂ = 121, C₁₃ = 90.9, C₂₂ = 224, C₂₃ = 108, C₃₃ = 223, C₄₄ = 61.8, C₅₅ = 62.9 and C₆₆ = 71.3 GPa, among others.", "The longitudinal e is largest in size along (x, y, z) = (−0.56, 0.45, 0.70), at +1.40 C/m². Of that, −0.01 comes from the electrons with the atoms held, and +1.41 from the atoms' shifts.", "A plate's most nearly longitudinal thickness vibration has a coupling k² of up to 7.3%, with the plate's normal along (x, y, z) = (−0.62, 0.35, 0.70). Along it, the static permittivity with the cell held is 11.4, and the stiffness against stretching is 228 GPa. A shear thickness vibration's k² is up to 7.1%, with the normal along (x, y, z) = (−0.17, 0.69, 0.71). Its motion is along (x, y, z) = (0.89, 0.42, −0.17), with an e of 0.68 C/m² in size and a stiffness at zero field of 61.0 GPa. The static permittivity along that normal is 11.2.", "In a film that its substrate holds in the plane, the transverse coefficient e₃₁,f, which is the charge on its faces for a stretch in the plane, is up to 0.99 C/m² in size, with the film's normal along (x, y, z) = (−0.66, 0.37, 0.66). With that normal, e₃₁,f is −0.99 C/m² for a stretch along (x, y, z) = (0.67, 0.69, 0.29), against −0.61 for one across that. Of the −0.99, −0.12 comes from the electrons with the atoms held, and −0.87 from the atoms' shifts. The harvesting figure e₃₁,f²/ε is up to 8.9 GPa, with the normal along (x, y, z) = (−0.65, 0.37, 0.67), where the film's relative permittivity is 12.5.", "In size, the largest longitudinal d is 8.6 pC/N, along (x, y, z) = (−0.64, 0.36, 0.68). The largest voltage coefficient g of a plate with electrodes on its faces, which is d over the free crystal's permittivity, both along its normal, is 74.9 mV m/N, along (x, y, z) = (−0.61, 0.36, 0.71). The largest shear coefficient of any cut is 12.3 pC/N in size, with the field along (x, y, z) = (−0.21, 0.74, 0.63), and the shear in a plane that contains the field. The hydrostatic coefficient, which is the polarisation that an equal pressure on all sides gives, is 3.7 pC/N in size.", "For comparison, the crystal was relaxed again and calculated wholly in PBEsol, with a U of 4 eV on Ti and 2.4 eV on V. Its volume there is 0.1% larger. Its gap on the k-mesh is then 1.44 eV. That gives a largest longitudinal e of 1.17 C/m² and d of 7.0 pC/N. That relaxation, and any run in PBEsol with phonons or Berry phases, count in this record's times, but not in its values.", "The remaining notes are on the crystal's structure and ground state.", "The crystal's relaxation began in space group Cm with 11 atoms in the primitive cell, and didn't keep that symmetry."]}, "run_times": {"this_property": ["r²SCAN+U finite-difference Γ-point phonons with their ground state (22 atoms, 100 k-points, spin-polarised): 25 min on 16 vCPUs (AMD EPYC).", "r²SCAN+U single point with Berry-phase polarisation, 80 runs (22 atoms, spin-polarised): from 32 s (140 k-points) to 77 s (240 k-points) on 16 vCPUs (AMD EPYC), summing to 64 min.", "HSE06 single point (22 atoms, 32 k-points, spin-polarised): 5.3 min on 16 vCPUs (AMD EPYC).", "HSE06 DFPT permittivity and Born charges with their ground state (22 atoms, 32 k-points, further k-points of its own for the field's response, spin-polarised): 5.4 min on 32 vCPUs (AMD EPYC).", "PBEsol+U single point, 4 runs (22 atoms, spin-polarised): from 7 s (24 k-points, light settings) to 24 s (40 k-points) on 4 vCPUs (AMD EPYC), summing to 58 s.", "PBEsol+U single point (22 atoms, 160 k-points, spin-polarised): 16 s on 16 vCPUs (AMD EPYC).", "PBEsol+U search for the lowest filling of the orbitals, 2 runs (22 atoms, 12 k-points, spin-polarised, light settings): 9 to 39 s each on 4 vCPUs (AMD EPYC).", "PBEsol+U relaxation (22 atoms, 40 k-points, spin-polarised, 6 steps): 15 s on 16 vCPUs (AMD EPYC).", "PBEsol+U single point with band energies, 2 runs (22 atoms, 160 k-points, spin-polarised): 20 s (bands at 53 k-points) and 40 s (bands at 156 k-points) on 16 vCPUs (AMD EPYC).", "PBEsol+U DFPT Γ-point phonons, permittivity and Born charges with their ground state (22 atoms, 100 k-points, further k-points of its own for the field's response, spin-polarised): 2.4 min on 16 vCPUs (AMD EPYC).", "PBEsol+U single point with Berry-phase polarisation, 13 runs (22 atoms, 168 k-points, spin-polarised): 17 to 26 s each on 16 vCPUs (AMD EPYC), summing to 4.5 min.", "Together these used 30 vCPU-hours."]}}